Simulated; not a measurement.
{"formula": "FeRh2O6", "space_group": "P-31m", "property": "optical response and colour of a metal", "method": {"name": "r²SCAN+U (U = 2.5 eV on Fe)", "program": "dft", "known_error": "In our tests on 21 metals, its reflectance near 633 nm missed the measured one by 4 percentage points in the median, but by 19 to 28 in copper, TiN and AuAl₂, and in an earlier test by 38 in VN."}, "notes": ["The spectrum is that of independent particles, without local fields or spin–orbit coupling. The free electrons' damping isn't calculated, but taken as 0.1 eV. The transitions between bands are smeared by 0.1 eV, and their lifetimes, which would smooth peaks and dips, are left out.", "A reflectance is a flat surface's at normal incidence, and the colour is that of its mirror reflection in daylight. They and ε are means over polarisations. The film is free-standing and has that mean ε, and the sunlight is AM1.5G. The sphere is far smaller than the wavelength, and a value for a range is a mean over photon energy.", "These are the figures of the magnetic order that is given, and can change much with that order. The plasma energy and colour can be far off if the moments are false.", "The lowest plasmon is taken as the first energy at which ε₁ rises through zero with an ε₂ under 2, or under 5 if that zero is sharp. The strongest peak of energy loss can lie far higher. Over 8 eV ε₁ often grazes zero, so the plasmon can be many eV wide, and another zero could have counted. Its energy hasn't been tested against measurement.", "The remaining notes are on the crystal's structure and ground state.", "r²SCAN+U can choose the wrong magnetic order, or give one to a crystal that really has none."], "caution": "The crystal's structure or ground state is in some doubt; see the notes after the results.", "values": {"unscreened_plasma_energy_of_free_electrons_eV": 1.69, "least_unscreened_plasma_energy_over_polarisations_eV": 1.63, "polarisation_of_plasmon_and_onset": "none, as they are those of the mean ε", "lowest_plasmon_eV": 9.76, "interband_onset_eV": null, "reflectance_percent": {"450 nm": 26, "550 nm": 28, "633 nm": 29, "650 nm": 29}, "permittivity_at_633_nm": {"ε1": 6.1, "ε2": 6.6}, "interband_ε2": {"0.5 eV": 31, "0.75 eV": 19, "1 eV": 10, "1.25 eV": 5.2, "1.5 eV": 3.7, "2 eV": 6.7, "3 eV": 5.3, "5 eV": 9.2}, "colour_CIELAB": {"L*": 60, "a*": 1, "b*": 4, "C*": 4}, "sunlight_absorbed_by_an_opaque_piece_percent": 67, "daylight_through_a_10_nm_film_percent": 53, "width_of_hyperbolic_range_eV": 0.0, "absorption_of_a_small_sphere_in_water_um2_per_um3": {"400 to 700 nm": 14, "700 to 1350 nm": 11}, "mean_interband_ε2_from_800_to_2500_nm": 12}, "structure": {"cell": {"a": 4.991, "c": 4.325}, "sites": [["Fe", "1a", 0, 0, 0], ["Rh", "2d", "1/3", "2/3", 0.5], ["O", "6k", 0.3435, 0, 0.2512]], "relaxed_in": "r²SCAN+U (U = 2.5 eV on Fe)", "starting_structure": "a calculated one from the Alexandria database"}, "ground_state": {"method": "r²SCAN+U", "program": "dft", "energy_above_hull_meV_per_atom": 137, "magnetic_order": "ferrimagnetic", "kind_of_order_is_decided_in_this_method": false}, "notes_on_the_results": {"notes": ["The free electrons' plasma energy is 1.69 eV (1.6 across c and 1.8 along c). The mean ε₁ first rises through zero at 1.22 eV, but with an ε₂ of 5.7 that is too damped to count as a plasmon. The lowest zero that is sharp, or has little loss, is the plasmon at 9.76 eV.", "Up to 8 eV, the mean ε₂ of the transitions between bands has local peaks of 6.8 at 2.1 eV and 9.3 at 5.1 eV. It is already over 1 at 0.3 eV, the lowest energy that is looked at, so no onset is given. A clear window, in which it stays under 1 just above the plasmon, is looked for only where the plasmon lies under 5 eV.", "Between 0.5 and 5 eV, a small sphere of it in water absorbs with its most prominent peak at 1.20 eV, where its cross-section for each volume is 17 μm² per μm³ and ε is −1.7 + 5.8i for the polarisation that absorbs most. By 5 eV that cross-section has risen further, to 35. The sphere's plasmon needs ε₁ near −3.5 and a small ε₂.", "From 6.11 eV to 6.71 eV, ε₁ is negative for one polarisation and positive for another, and that is the widest of several such stretches. But to count as hyperbolic it has to be larger in size than ε₂ in both, and no such range is 0.05 eV wide. Within that stretch it comes nearest at 6.39 eV, where ε is −1.1 + 7.1i across c and 1.0 + 6.6i along c.", "The remaining notes are on the crystal's structure and ground state.", "The magnetic order is undecided, since the lowest states are too close to rank with confidence.", "The Rh ions lie on a symmetry axis and, by a rough count from the net moment, may have their d level partly filled. Uniform strains that split it led to no clearly lower state, but no run started from a Jahn–Teller distortion that alternates from ion to ion. So r²SCAN+U could have missed a gap that needs such a distortion, or an order of the orbitals or charges.", "The crystal comes out as a metal with its U, which suits insulators: a U favours moments, and an order of charges or orbitals that would open a gap can be missed.", "The ground state leaves out spin–orbit coupling, which is strong on Rh, and can change or remove the moments, and with them the order and any gap."]}, "run_times": {"this_property": ["r²SCAN+U single point with independent-particle optics (9 atoms, 1,200 k-points, 92 bands, k·p interpolation between the k-points, spin-polarised): 43 s on 16 vCPUs (AMD EPYC)."]}}